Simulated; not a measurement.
{"formula": "Ni2H", "space_group": "P-3m1", "property": "plasma frequency and Fermi velocity", "method": {"name": "r²SCAN", "program": "The DFT code and BoltzTraP2 26.3.1", "known_error": "In our tests on 28 metals, its plasma frequencies missed the measured ones by 13% in the median and were mostly too high, most of all in the magnets Fe and FeSn, at 1.7 and 2.6 times the measured."}, "notes": ["BoltzTraP2 interpolated the bands from 518 irreducible k-points. The sums over the Fermi surface are at 300 K, without spin–orbit coupling. The plasma frequency is Drude's, unscreened. All electrons are taken to have one mean free path λ, which isn't calculated. Correlations that make electrons heavier are left out.", "These are the figures of the magnetic order that is given, and can change much with that order."], "caution": "The crystal's structure or ground state is in some doubt; see the notes after the results.", "structure": {"cell": {"a": 2.517, "c": 4.199}, "sites": [["Ni", "2d", "1/3", "2/3", 0.2605], ["H", "1a", 0, 0, 0]], "relaxed_in": "r²SCAN", "starting_structure": "a calculated one from the Materials Project"}, "values": {"plasma_frequency_eV": 4.64, "rms_fermi_velocity_1e5_m_per_s": 2.28, "resistivity_times_mean_free_path_1e-16_ohm_m2": 6.2, "lowest_plasma_frequency_eV": 4.13, "highest_plasma_frequency_eV": 4.88, "resistivity_times_mean_free_path_along_best_axis_1e-16_ohm_m2": 5.18, "resistivity_times_mean_free_path_along_worst_axis_1e-16_ohm_m2": 10.2}, "ground_state": {"method": "r²SCAN", "program": "dft", "energy_above_hull_meV_per_atom": 43, "magnetic_order": "antiferromagnetic"}, "notes_on_the_results": {"notes": ["The plasma frequency is 4.88 eV in the ab plane and 4.13 along c, with a root mean square of 4.64. On their own k-mesh, these sums have 1.22 states per eV and atom at the Fermi level.", "The resistivity times λ is 5.18 × 10⁻¹⁶ Ω m² in the ab plane and 10.2 along c, with a harmonic mean of 6.20.", "The remaining notes are on the crystal's structure and ground state.", "DFT often gives a metal weak moments that the real one lacks, so this one's may not be real."]}, "run_times": {"this_property": ["r²SCAN single point with band energies, 3 runs (6 atoms, 5,408 k-points, spin-polarised): from 10 s (bands at 182 k-points) to 15 s (bands at 518 k-points) on 16 vCPUs (AMD EPYC), summing to 37 s.", "BoltzTraP2, band interpolation and Boltzmann transport, 2 runs (6 atoms, 14 bands): 10 s (182 irreducible k-points) and 11 s (518 irreducible k-points) on 4 vCPUs (Intel Xeon).", "Together these used 11 vCPU-minutes."]}}